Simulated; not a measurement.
{"material": "AlN with Si on 6.25% of the cation sites and compensating vacancies on 2.08% of the cation sites, as a (0001) film at 0% biaxial strain", "series": ["AlN with 3 X on cation sites and 1 cation vacancy, in a cell of 48 formula units, as a film at 0% strain: the element X changes", "AlN with 3 Si on cation sites and 1 cation vacancy, in a cell of 48 formula units, as a film: the strain changes"], "method": "Plane-wave PAW DFT in our DFT code, with static nuclei, in a neutral periodic cell of 48 formula units, Al44Si3N48. Structures were searched with the learned potential PET-MAD, which also proposed the steps, and relaxed on r²SCAN+rVV10's forces at the k-point (¼, ¼, ¼). Values in r²SCAN, PBEsol and LDA are each relaxed again in that functional, on its own lattice, and HSE06's are single points on the r²SCAN+rVV10 structures. Energies, gaps and charges are taken on four k-points that include Γ, after a search for lower electronic states, which also tries spin in the main method, and in the others if the gap is narrow. A gap is between the last filled and the first empty level there, a defect's included. The smooth cutoff is centred at 570 eV, or 510 eV in HSE06. The film is a bulk cell with no surfaces, whose plane is held at this strain from the same composition's stress-free wurtzite phase (positive is tensile). Its height is free. The cations are in one fixed quasi-random arrangement. Coordinations are Hoppe's effective ones, with their weighted bond lengths. The dopants' and vacancies' sites aren't searched again in the reversed state, so it can differ in energy. Uniform reversal is a climbing elastic band on which the columns of atoms along c are held in step. The atoms are otherwise free. A barrier is its top over the starting state. That top wasn't tested for a second unstable direction, so a lower way may lie beside it. The polarisation is half the charge that a reversal moves along c, by Berry phases. Those phases, and the images' and the reversed state's energies, are at (¼, ¼, ¼). The steepest slope is the field along c at which the band's own path would run downhill throughout. Nothing is relaxed in a field, so it only estimates the intrinsic coercive field. Real films switch by nuclei and moving walls, at lower fields. The free path holds no atoms, and its barrier depends on the cell's size. It was searched with PET-MAD, on which its way between the saddles rests. The other methods have only the saddle that is highest in the main one.", "known_errors": ["The checks against measurements give mean differences, for r²SCAN+rVV10 unless another method is named. Our marks were set beforehand. A value's is in brackets, and changes between compositions or stresses have to be within 50% of their size, with 80% going the right way.", "The polarisation, against the remanent one of AlScN, AlBN, AlYN, AlGdN, GaScN and ZnMgO films: 7% off on 15 values (mark 10%); the changes are 37% off; 6 of 6 go the right way. This met our marks.", "The steepest slope of a uniform reversal's energy against its polarisation, in stress-free cells, against alloy films' coercive fields: 4.0 times as large on 9 values (mark 50%). This missed our marks. In clamped AlScN it's 6 times. Films switch by nuclei and moving walls.", "That slope's relative changes, against those of coercive fields: the changes are 39% off; 12 of 14 go the right way. This met our marks.", "Barriers have no measured values. Other dopants weren't checked, nor the effects of vacancies.", "VASP's r²SCAN+rVV10 differs by 1% on 6 barriers (of 228 meV per formula unit on average).", "In undoped crystals, on 24 barriers (of 409 meV per formula unit on average), the differences from the RPA are 3% for r²SCAN+rVV10, 4% for r²SCAN, 8% for PBEsol, 4% for LDA and 2% for HSE06.", "The free path is searched twice, the second time harder, and the lower sound one is kept. ", "Our DFT code warns that the Berry phases' mesh is coarse, but 2×2×4 k-points changed 7 polarisations by 0.2% at most.", "Another quasi-random arrangement of the dopants changed 12 uniform barriers by 4% on average, and 19 meV per formula unit at most."], "starting_state": {"r²SCAN+rVV10": {"a_A": 3.095, "c_A": 4.966, "c_over_a": 1.604, "mean_u": 0.3816, "least_and_most_buckling_of_a_column_A": [0.38, 0.69], "volume_per_cation_site_A3": 20.59, "by_element": {"Al": {"coordination": 4.0, "bond_A": 1.885, "bader_charge_e": 2.5}, "Si": {"coordination": 3.9, "bond_A": 1.764, "bader_charge_e": 3.16}, "N": {"coordination": 3.9, "bond_A": 1.875, "bader_charge_e": -2.49}}, "mean_stress_in_the_plane_GPa": 0.0}, "gap_eV": {"r²SCAN+rVV10": 3.27, "HSE06": 4.03}}, "uniform_reversal": {"by the layered hexagonal structure": {"motion": "Each buckled layer flattens, and buckles the other way.", "barrier_meV_per_formula_unit": {"r²SCAN+rVV10": 407.2, "r²SCAN": 412.6, "PBEsol": 370.3, "LDA": 376.9, "HSE06": 404.3}, "polarisation_uC_per_cm2": {"r²SCAN+rVV10": 136.7, "r²SCAN": 136.4, "PBEsol": 135.5, "LDA": 137.7}, "steepest_slope_as_a_field_there_and_back_MV_per_cm": {"r²SCAN+rVV10": [37.4, 37.4], "r²SCAN": [37.6, 37.6], "PBEsol": [33.9, 33.9], "LDA": [35.1, 35.0]}, "reversed_state's_energy_meV_per_formula_unit": {"r²SCAN+rVV10": -0.3, "r²SCAN": -0.3, "PBEsol": -0.2, "LDA": -0.2}, "r²SCAN+rVV10": {"anions'_mean_travel_against_the_cations_A": 1.18, "effective_charge_of_an_anion_over_that_travel_e": -2.98, "images": {"charge_switched_uC_per_cm2": [0.0, 7.8, 19.9, 38.8, 65.3, 99.0, 136.7, 176.0, 209.9, 235.8, 253.8, 265.7, 273.3], "energy_meV_per_formula_unit": [0.0, 21.2, 78.5, 165.5, 270.5, 367.1, 407.5, 363.6, 263.9, 159.9, 76.3, 20.6, -0.3], "largest_force_left_eV_per_A": 0.05}}, "top": {"r²SCAN+rVV10": {"a_A": 3.095, "c_A": 4.42, "c_over_a": 1.428, "mean_u": 0.5001, "least_and_most_buckling_of_a_column_A": [0.0, 0.0], "volume_per_cation_site_A3": 18.33, "by_element": {"Al": {"coordination": 3.6, "bond_A": 1.823, "bader_charge_e": 2.53}, "Si": {"coordination": 3.6, "bond_A": 1.715, "bader_charge_e": 3.2}, "N": {"coordination": 3.5, "bond_A": 1.815, "bader_charge_e": -2.52}}, "mean_stress_in_the_plane_GPa": -31.4}, "gap_eV": {"r²SCAN+rVV10": 3.92, "HSE06": 4.65}}}}, "lowest_free_path_found": {"search": "PET-MAD relaxed 10 paths, towards 1 reversed state. The one that was kept, by its r²SCAN+rVV10 top, began as the route by the layered hexagonal structure, taken by single columns. It has 26 high summits in PET-MAD, of which r²SCAN+rVV10 refined 1.", "barrier_meV_per_formula_unit": {"r²SCAN+rVV10": 71.5, "r²SCAN": 68.0, "PBEsol": 70.1, "LDA": 73.1, "HSE06": 68.4}, "r²SCAN+rVV10": {"barrier_eV_per_cell": 3.43, "barrier_over_the_lowest_uniform_one": 0.18, "columns_at_the_top": {"under a fifth of the way": 5, "on their way": 1, "over four fifths of the way": 18}}, "top": {"r²SCAN+rVV10": {"a_A": 3.095, "c_A": 5.036, "c_over_a": 1.627, "mean_u": 0.5632, "least_and_most_buckling_of_a_column_A": [-0.73, 0.75], "volume_per_cation_site_A3": 20.89, "by_element": {"Al": {"coordination": 3.9, "bond_A": 1.878, "bader_charge_e": 2.5}, "Si": {"coordination": 3.9, "bond_A": 1.753, "bader_charge_e": 3.17}, "N": {"coordination": 3.8, "bond_A": 1.867, "bader_charge_e": -2.49}}, "mean_stress_in_the_plane_GPa": -1.6}, "gap_eV": {"r²SCAN+rVV10": 3.39, "HSE06": 4.16}}}, "changes": {"from": "AlN with Si on 6.25% of the cation sites and compensating vacancies on 2.08% of the cation sites, stress-free", "the barrier to uniform reversal by the layered hexagonal structure, in meV per formula unit": {"r²SCAN+rVV10": 187.1, "r²SCAN": 183.1, "PBEsol": 183.6, "LDA": 192.0, "HSE06": 186.5, "methods_agree_on_the_sign": "yes"}, "the barrier on the lowest free path found, in meV per formula unit": {"r²SCAN+rVV10": 2.0, "r²SCAN": 1.4, "PBEsol": 2.4, "LDA": 2.9, "HSE06": 0.9, "methods_agree_on_the_sign": "too close to tell"}, "the polarisation that reverses by the layered hexagonal structure, in μC/cm²": {"r²SCAN+rVV10": 0.0, "r²SCAN": 0.0, "PBEsol": 0.0, "LDA": 0.0, "methods_agree_on_the_sign": "too close to tell"}}, "r²SCAN+rVV10_structure_at_the_top_by_the_layered_hexagonal_structure": {"cell_A": [[9.285, 0.0, 0.0], [0.0, 10.721, 0.0], [0.0, 0.0, 8.841]], "fractional_positions": {"Al": "0.9971 0.0008 0.9692; 0.1650 0.2525 0.9702; 0.9975 0.1677 0.2210; 0.1657 0.4170 0.2219; 0.0019 0.0000 0.4704; 0.1672 0.2488 0.4707; 0.9986 0.1676 0.7192; 0.1681 0.4176 0.7193; 0.9949 0.4985 0.9705; 0.1670 0.7478 0.9706; 0.9976 0.6663 0.2189; 0.1668 0.9176 0.2077; 0.9995 0.5005 0.4699; 0.1681 0.7525 0.4689; 0.0004 0.6659 0.7200; 0.1679 0.9171 0.7318; 0.3351 0.0010 0.9698; 0.5037 0.2569 0.9792; 0.3351 0.1679 0.2102; 0.5106 0.4230 0.2595; 0.4994 0.2462 0.4629; 0.3363 0.1705 0.7311; 0.3386 0.4971 0.9798; 0.5052 0.7439 0.9607; 0.3360 0.6664 0.2203; 0.5019 0.9127 0.2088; 0.3309 0.5007 0.4624; 0.4960 0.7533 0.4770; 0.3346 0.6629 0.7195; 0.5005 0.9153 0.7299; 0.6684 0.9999 0.9695; 0.8319 0.2557 0.9695; 0.6683 0.1667 0.2226; 0.8263 0.4227 0.2502; 0.6653 0.9988 0.4700; 0.8332 0.2516 0.4707; 0.6661 0.1694 0.7182; 0.8255 0.4202 0.6903; 0.6646 0.5008 0.9699; 0.8279 0.7454 0.9609; 0.8317 0.9125 0.2205; 0.8352 0.7497 0.4768; 0.6647 0.6548 0.6804; 0.8321 0.9147 0.7182", "Si": "0.3330 0.0007 0.4700; 0.5048 0.4188 0.6836; 0.6663 0.6615 0.2560", "N": "0.9988 0.9982 0.2199; 0.1675 0.2489 0.2196; 0.0009 0.1654 0.4697; 0.1667 0.4151 0.4715; 0.0002 0.9987 0.7197; 0.1678 0.2494 0.7214; 0.9984 0.1672 0.9705; 0.1673 0.4197 0.9698; 0.9992 0.5002 0.2232; 0.1674 0.7512 0.2180; 0.0033 0.6694 0.4683; 0.1764 0.9218 0.4702; 0.9992 0.4999 0.7174; 0.1686 0.7501 0.7215; 0.9986 0.6677 0.9707; 0.1672 0.9175 0.9693; 0.3355 0.9993 0.2191; 0.5012 0.2530 0.2289; 0.3323 0.1567 0.4703; 0.4957 0.4134 0.4759; 0.3351 0.0022 0.7209; 0.5001 0.2594 0.7138; 0.3364 0.1685 0.9711; 0.4994 0.4167 0.9675; 0.3361 0.4990 0.2279; 0.5091 0.7453 0.2257; 0.3318 0.6678 0.4694; 0.4896 0.9227 0.4693; 0.3433 0.4948 0.7150; 0.5015 0.7488 0.7115; 0.3348 0.6656 0.9705; 0.4999 0.9133 0.9695; 0.6661 0.9986 0.2196; 0.8319 0.2533 0.2233; 0.6667 0.1642 0.4709; 0.8335 0.4177 0.4706; 0.6653 0.0005 0.7200; 0.8328 0.2515 0.7169; 0.6657 0.1664 0.9698; 0.8315 0.4182 0.9699; 0.6659 0.5109 0.2064; 0.8234 0.7440 0.2257; 0.6642 0.6720 0.4638; 0.8344 0.9173 0.4699; 0.6554 0.4945 0.7337; 0.8298 0.7462 0.7115; 0.6667 0.6666 0.9725; 0.8334 0.9132 0.9691"}}, "run_times": ["one route's r²SCAN+rVV10 relaxations and elastic bands in our DFT code, with starts and steps from PET-MAD (95 atoms): 433 s on 8 vCPUs (AMD EPYC 9755).", "a search for paths with PET-MAD, and its r²SCAN+rVV10 saddles in our DFT code, 2 runs (95 atoms): 2,924 to 4,418 s each on 16 vCPUs (AMD EPYC 9755, Intel Xeon 6975P-C).", "r²SCAN+rVV10 single points in our DFT code, with a search for lower electronic states and Bader charges (95 atoms): 296 s on 8 vCPUs (AMD EPYC 9755).", "the phases, bands and saddle relaxed again in r²SCAN, in our DFT code, with steps from PET-MAD (95 atoms): 419 s on 8 vCPUs (AMD EPYC 9755).", "r²SCAN single points in our DFT code, with a search for lower electronic states (95 atoms): 52 s on 8 vCPUs (AMD EPYC 9755).", "the phases, bands and saddle relaxed again in PBEsol, in our DFT code, with steps from PET-MAD (95 atoms): 253 s on 8 vCPUs (AMD EPYC 9755).", "PBEsol single points in our DFT code, with a search for lower electronic states (95 atoms): 32 s on 8 vCPUs (AMD EPYC 9755).", "the phases, bands and saddle relaxed again in LDA, in our DFT code, with steps from PET-MAD (95 atoms): 303 s on 8 vCPUs (AMD EPYC 9755).", "LDA single points in our DFT code, with a search for lower electronic states (95 atoms): 34 s on 8 vCPUs (AMD EPYC 9755).", "HSE06 single points in our DFT code, with a search for lower electronic states (95 atoms): 20 s on one H100.", "r²SCAN+rVV10 single points in our DFT code, with a search for lower electronic states and Berry phases (95 atoms): 146 s on 8 vCPUs (AMD EPYC 9755).", "r²SCAN single points in our DFT code, with a search for lower electronic states and Berry phases (95 atoms): 119 s on 8 vCPUs (AMD EPYC 9755).", "PBEsol single points in our DFT code, with a search for lower electronic states and Berry phases (95 atoms): 68 s on 8 vCPUs (AMD EPYC 9755).", "LDA single points in our DFT code, with a search for lower electronic states and Berry phases (95 atoms): 52 s on 8 vCPUs (AMD EPYC 9755)."]}